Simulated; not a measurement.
{"formula": "MoMnIrSi", "space_group": "F-43m", "property": "plasma frequency and Fermi velocity", "method": {"name": "r²SCAN", "program": "The DFT code and BoltzTraP2 26.3.1", "known_error": "In our tests on 28 metals, its plasma frequencies missed the measured ones by 13% in the median and were mostly too high, most of all in the magnets Fe and FeSn, at 1.7 and 2.6 times the measured."}, "notes": ["BoltzTraP2 interpolated the bands from 145 irreducible k-points. The sums over the Fermi surface are at 300 K, without spin–orbit coupling. The plasma frequency is Drude's, unscreened. All electrons are taken to have one mean free path λ, which isn't calculated. Correlations that make electrons heavier are left out.", "These are the figures of the magnetic order that is given, and can change much with that order.", "The remaining notes are on the crystal's structure and ground state.", "r²SCAN can give a metal moments that are too large, or that the real one lacks, and can choose the wrong order."], "values": {"plasma_frequency_eV": 2.88, "rms_fermi_velocity_1e5_m_per_s": 4.01, "resistivity_times_mean_free_path_1e-16_ohm_m2": 25.0, "spin_polarisation_of_current_percent": 56}, "structure": {"cell": {"a": 5.986}, "sites": [["Mo", "4a", 0, 0, 0], ["Mn", "4c", 0.25, 0.25, 0.25], ["Ir", "4b", 0.5, 0.5, 0.5], ["Si", "4d", 0.75, 0.75, 0.75]], "relaxed_in": "r²SCAN", "starting_structure": "a calculated one from the Alexandria database"}, "ground_state": {"method": "r²SCAN", "program": "dft", "energy_above_hull_meV_per_atom": 96, "magnetic_order": "ferrimagnetic"}, "notes_on_the_results": {"notes": ["The mean plasma frequency is 2.55 eV for the majority spin and 1.34 eV for the minority spin, which add in squares. In these sums the two spins have 0.23 and 0.03 states per eV and atom, with root-mean-square velocities of 3.78 and 5.39 × 10⁵ m/s. With one relaxation time, the current's spin polarisation is 56%, in favour of the majority spin."]}, "run_times": {"this_property": ["r²SCAN single point with band energies, 3 runs (4 atoms, 16×16×16 k-mesh, spin-polarised): from 21 s (bands at 56 k-points) to 28 s (bands at 320 k-points) on 4 vCPUs, summing to 72 s.", "BoltzTraP2, band interpolation and Boltzmann transport, 2 runs (4 atoms, 8 bands): 9 s (56 irreducible k-points) and 10 s (145 irreducible k-points) on 4 vCPUs (Intel Xeon).", "Together these used 6.1 vCPU-minutes."]}}